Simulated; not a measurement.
{"material": "amorphous Ge₀.₆Zr₀.₄O₂ on GaN", "family": "amorphous insulators on GaN and silicon carbide", "design": {"channel": "GaN", "host": "Ge", "guest": "Zr", "share": 0.4, "nitrogen": 0}, "what": "one cell of amorphous Ge₀.₆Zr₀.₄O₂", "formula": "Zr14Ge21O70", "method": "Quenched from the melt with the learned potential PET-MAD, which also gave the vibrations, and relaxed with its cell in r²SCAN (our DFT code). The gap with vibrations is from one snapshot, so its difference from the gap at rest is noisy. A gap is at Γ. It passes over one filled level for every 20 anions, and up to as many empty ones that are spread over fewer than ten atoms. The optical permittivity is from r²SCAN in VASP.", "check_against_measurements": {"summary": "Barriers for holes were compared with 18 photoemission values from three groups, mostly of simple oxides on GaN. A change of insulator within one group's values was 0.63 eV off, against 1.03 eV for predicting no change, but among the metal oxides alone it was hardly better than predicting no change. Barriers for electrons failed the same check (1.6 eV off, no better than no change), and oxynitrides, the interface's own dipole and the other properties are unchecked.", "properties": {"barrier for holes": {"bar": "missed, with an error in a change of 0.63 eV, where 0.5 was allowed and predicting no change gives 1.03", "least_change_taken_as_resolved": "0.65 eV"}}, "failed": {"barrier for electrons": "an error in a change of 1.63 eV, against a bar of 0.50 and 1.60 for predicting no change"}}, "known_limit": "Against 12 measured cases on GaN and SiC, ten of this method's conduction edges were within about 0.8 eV, as often high as low. MgO's was about 3 eV too low, and that of an oxide of Al and Ti 1.5 eV too high. So a change in the barrier for electrons between insulators was no better than predicting none.", "caveats": ["By our own rule, a cell is partly crystallised if its cations' strongest Bragg peak is over half a perfect crystal's. Glassy ones have 0.15 to 0.4 of it, and some lie between.", "The hybrid's gaps of these glasses can miss those of real films by about 2 eV either way. Silica's is 9.9 eV against a measured 8.9 (Afanas'ev and Stesmans, 2000), and MgO's barriers on GaN are 2.3 eV for holes and 0.1 for electrons, against a measured 1.2 and 2.8 (Supardan and colleagues, 2019)."], "quench_ps": 14.7, "partly_crystallised": false, "density_g_cm3": 4.029, "optical_permittivity_zz": 3.079, "gap_ev": {"r2scan": 4.186, "hse06": 5.302, "dielectric_dependent_pbe0": 6.807, "dielectric_dependent_pbe0_with_vibrations": 6.345}, "cations": {"Ge": {"anions_around": 4.19, "median_bond_angstrom": 1.76}, "Zr": {"anions_around": 5.786, "median_bond_angstrom": 2.121}}, "largest_force_left_ev_angstrom": 0.026, "structure_from_learned_potential": {"lattice_angstrom": [[11.689, 0.0, 0.0], [0.0, 11.689, 0.0], [0.0, 0.0, 11.689]], "sites_fractional": [["O", 0.5762, 0.2215, 0.7962], ["O", 0.996, 0.5823, 0.2868], ["O", 0.4096, 0.3142, 0.8945], ["O", 0.1822, 0.3643, 0.2613], ["O", 0.4843, 0.1074, 0.0059], ["O", 0.1571, 0.6371, 0.7026], ["O", 0.7842, 0.3178, 0.8676], ["Zr", 0.8935, 0.9933, 0.7472], ["Zr", 0.8326, 0.5063, 0.5221], ["O", 0.1986, 0.2265, 0.8057], ["Ge", 0.5569, 0.4957, 0.4568], ["O", 0.1954, 0.3207, 0.0312], ["O", 0.8571, 0.4402, 0.0713], ["Zr", 0.5568, 0.6504, 0.7018], ["Zr", 0.7069, 0.7893, 0.5108], ["O", 0.8225, 0.6772, 0.4195], ["Ge", 0.8963, 0.3114, 0.7733], ["O", 0.1696, 0.8382, 0.8019], ["O", 0.8587, 0.8692, 0.8627], ["O", 0.8648, 0.6312, 0.789], ["Ge", 0.899, 0.1031, 0.1381], ["Ge", 0.5333, 0.23, 0.9401], ["Ge", 0.7728, 0.329, 0.0168], ["O", 0.9236, 0.3976, 0.4345], ["O", 0.4057, 0.329, 0.1548], ["O", 0.2504, 0.4691, 0.8423], ["Ge", 0.2588, 0.3273, 0.8982], ["O", 0.2231, 0.0991, 0.6277], ["O", 0.9224, 0.1388, 0.2804], ["O", 0.5924, 0.2862, 0.5894], ["Ge", 0.0964, 0.006, 0.9965], ["O", 0.3438, 0.5482, 0.2297], ["O", 0.046, 0.7444, 0.4702], ["O", 0.7422, 0.0587, 0.7271], ["Zr", 0.9548, 0.2659, 0.5337], ["O", 0.6511, 0.7251, 0.8203], ["Ge", 0.7924, 0.7598, 0.7864], ["O", 0.6702, 0.8267, 0.3239], ["O", 0.2358, 0.0306, 0.9467], ["Ge", 0.4474, 0.9217, 0.5863], ["O", 0.7919, 0.1625, 0.501], ["O", 0.4986, 0.5116, 0.8144], ["O", 0.8027, 0.8382, 0.6502], ["Zr", 0.9755, 0.5703, 0.0953], ["Ge", 0.4552, 0.4468, 0.2318], ["Ge", 0.257, 0.7629, 0.7096], ["Ge", 0.2566, 0.8289, 0.4258], ["O", 0.8885, 0.9448, 0.4483], ["O", 0.0208, 0.1229, 0.4712], ["O", 0.9377, 0.1822, 0.7101], ["Zr", 0.3821, 0.0267, 0.1182], ["O", 0.5418, 0.8006, 0.6063], ["Ge", 0.8354, 0.0763, 0.3861], ["Zr", 0.0184, 0.5618, 0.7905], ["O", 0.3906, 0.8959, 0.4485], ["O", 0.3061, 0.8781, 0.1081], ["O", 0.6287, 0.9688, 0.4837], ["O", 0.0075, 0.396, 0.8224], ["O", 0.3454, 0.3181, 0.6441], ["O", 0.5112, 0.5057, 0.5996], ["O", 0.1824, 0.5376, 0.4641], ["O", 0.2429, 0.7438, 0.5541], ["Zr", 0.4939, 0.3531, 0.7068], ["Ge", 0.2598, 0.2848, 0.1635], ["O", 0.1072, 0.3204, 0.5909], ["O", 0.8076, 0.1925, 0.0661], ["O", 0.983, 0.5689, 0.6023], ["O", 0.336, 0.8989, 0.6898], ["O", 0.8467, 0.9631, 0.1116], ["O", 0.1484, 0.613, 0.1414], ["Ge", 0.1127, 0.6319, 0.5526], ["Zr", 0.3065, 0.7121, 0.1373], ["O", 0.2473, 0.7344, 0.3129], ["O", 0.4872, 0.0562, 0.628], ["O", 0.5826, 0.513, 0.1936], ["O", 0.717, 0.0629, 0.2928], ["O", 0.6989, 0.6383, 0.6006], ["O", 0.8722, 0.7085, 0.1003], ["Zr", 0.18, 0.5312, 0.296], ["O", 0.039, 0.1122, 0.0834], ["O", 0.0624, 0.8696, 0.05], ["Ge", 0.6096, 0.967, 0.3303], ["O", 0.6953, 0.4527, 0.4385], ["Zr", 0.1898, 0.007, 0.769], ["O", 0.4622, 0.4106, 0.3783], ["O", 0.3569, 0.6344, 0.9916], ["O", 0.4776, 0.7382, 0.1795], ["O", 0.375, 0.6778, 0.757], ["O", 0.1588, 0.9418, 0.4206], ["Ge", 0.9559, 0.7104, 0.3553], ["Ge", 0.0355, 0.9775, 0.4953], ["Zr", 0.6056, 0.6757, 0.2467], ["Ge", 0.9341, 0.843, 0.1235], ["O", 0.033, 0.0275, 0.8584], ["Ge", 0.2169, 0.2456, 0.6519], ["O", 0.04, 0.6056, 0.9488], ["O", 0.5572, 0.6408, 0.4056], ["O", 0.6209, 0.3218, 0.0235], ["O", 0.0365, 0.9544, 0.6441], ["O", 0.2729, 0.1386, 0.1807], ["Ge", 0.3659, 0.565, 0.8651], ["O", 0.4929, 0.997, 0.2465], ["Zr", 0.6429, 0.1274, 0.6118], ["O", 0.8457, 0.3761, 0.6441], ["O", 0.9715, 0.8299, 0.2687]]}, "structure_after_r2scan": {"lattice_angstrom": [[11.428, -0.203, 0.166], [-0.203, 11.476, 0.134], [0.166, 0.134, 12.334]], "sites_fractional": [["O", 0.5624, 0.2548, 0.8194], ["O", 0.9989, 0.5818, 0.2757], ["O", 0.398, 0.3473, 0.9482], ["O", 0.1858, 0.3557, 0.2709], ["O", 0.4844, 0.1266, 0.0164], ["O", 0.1839, 0.5805, 0.6826], ["O", 0.8094, 0.2803, 0.8916], ["Zr", 0.868, 0.0077, 0.7304], ["Zr", 0.8318, 0.5165, 0.5427], ["O", 0.1729, 0.2528, 0.8438], ["Ge", 0.5687, 0.5043, 0.4536], ["O", 0.1856, 0.3247, 0.0589], ["O", 0.8716, 0.4457, 0.0659], ["Zr", 0.5472, 0.6493, 0.6882], ["Zr", 0.7078, 0.7885, 0.4943], ["O", 0.8396, 0.68, 0.428], ["Ge", 0.8941, 0.3219, 0.7786], ["O", 0.133, 0.7763, 0.7653], ["O", 0.8135, 0.8918, 0.8438], ["O", 0.868, 0.6579, 0.7772], ["Ge", 0.894, 0.1058, 0.1423], ["Ge", 0.5244, 0.2612, 0.956], ["Ge", 0.7816, 0.3305, 0.0233], ["O", 0.9382, 0.4127, 0.4627], ["O", 0.415, 0.3166, 0.1799], ["O", 0.2414, 0.4917, 0.878], ["Ge", 0.2461, 0.3463, 0.9296], ["O", 0.2147, 0.105, 0.6756], ["O", 0.9599, 0.1294, 0.2668], ["O", 0.5828, 0.2744, 0.5833], ["Ge", 0.0613, 0.9905, 0.9734], ["O", 0.3539, 0.5427, 0.2232], ["O", 0.077, 0.7261, 0.4468], ["O", 0.7168, 0.0758, 0.6996], ["Zr", 0.9593, 0.2738, 0.5492], ["O", 0.6358, 0.7204, 0.8039], ["Ge", 0.7752, 0.7719, 0.7669], ["O", 0.701, 0.831, 0.3126], ["O", 0.2033, 0.9831, 0.9174], ["Ge", 0.4283, 0.908, 0.5666], ["O", 0.8058, 0.1707, 0.4906], ["O", 0.4973, 0.5094, 0.8018], ["O", 0.7881, 0.8511, 0.6364], ["Zr", 0.9809, 0.5827, 0.0919], ["Ge", 0.4654, 0.4432, 0.2422], ["Ge", 0.2553, 0.7269, 0.6912], ["Ge", 0.2395, 0.8071, 0.4181], ["O", 0.8958, 0.9469, 0.441], ["O", 0.0229, 0.1309, 0.4671], ["O", 0.9324, 0.1911, 0.714], ["Zr", 0.4031, 0.0314, 0.1337], ["O", 0.5298, 0.7941, 0.5896], ["Ge", 0.8702, 0.0916, 0.3827], ["Zr", 0.0264, 0.599, 0.7898], ["O", 0.3804, 0.8781, 0.4365], ["O", 0.3325, 0.8787, 0.105], ["O", 0.6372, 0.9611, 0.4649], ["O", 0.9956, 0.4284, 0.8131], ["O", 0.3389, 0.3223, 0.6892], ["O", 0.51, 0.5067, 0.5886], ["O", 0.1774, 0.5106, 0.4462], ["O", 0.2529, 0.7131, 0.542], ["Zr", 0.5024, 0.3527, 0.7], ["Ge", 0.2614, 0.2784, 0.1748], ["O", 0.1091, 0.321, 0.6167], ["O", 0.7953, 0.2088, 0.108], ["O", 0.9859, 0.5914, 0.6069], ["O", 0.3126, 0.8789, 0.6694], ["O", 0.8227, 0.9654, 0.1303], ["O", 0.1594, 0.6052, 0.1297], ["Ge", 0.1262, 0.5992, 0.5444], ["Zr", 0.3355, 0.7087, 0.1341], ["O", 0.2528, 0.7264, 0.3002], ["O", 0.4759, 0.0453, 0.5964], ["O", 0.6017, 0.5083, 0.2089], ["O", 0.7427, 0.0837, 0.3007], ["O", 0.7021, 0.6414, 0.5981], ["O", 0.834, 0.7028, 0.1353], ["Zr", 0.181, 0.5269, 0.2858], ["O", 0.0154, 0.107, 0.0499], ["O", 0.0181, 0.8579, 0.041], ["Ge", 0.6398, 0.9704, 0.3194], ["O", 0.7063, 0.4499, 0.4516], ["Zr", 0.1652, 0.964, 0.7588], ["O", 0.4666, 0.4206, 0.3836], ["O", 0.3925, 0.6407, 0.9932], ["O", 0.5104, 0.734, 0.1752], ["O", 0.3755, 0.6825, 0.768], ["O", 0.165, 0.9396, 0.4351], ["Ge", 0.9685, 0.7064, 0.3497], ["Ge", 0.0369, 0.9807, 0.4972], ["Zr", 0.646, 0.6756, 0.2324], ["Ge", 0.9058, 0.8423, 0.1413], ["O", 0.008, 0.0095, 0.8401], ["Ge", 0.2033, 0.2521, 0.7013], ["O", 0.0216, 0.6295, 0.948], ["O", 0.5932, 0.6503, 0.3988], ["O", 0.6289, 0.3477, 0.0243], ["O", 0.0213, 0.9562, 0.6379], ["O", 0.2709, 0.1279, 0.1788], ["Ge", 0.3781, 0.5676, 0.8756], ["O", 0.5184, 0.0013, 0.2479], ["Zr", 0.6388, 0.1177, 0.5704], ["O", 0.8321, 0.3799, 0.6576], ["O", 0.9799, 0.8298, 0.264]]}, "run_times": ["r²SCAN and HSE06 on the channel's crystal in our DFT code (4 atoms): 11 s on 16 vCPUs (Intel Xeon).", "melt, quench and vibrations of the glass with PET-MAD, 6 runs (105 atoms): 1,312 to 3,438 s each on 4 vCPUs (AMD EPYC, Intel Xeon).", "r²SCAN relaxation of the glass in our DFT code, 6 runs (105 atoms): 125 to 722 s each on 16 vCPUs (AMD EPYC, Intel Xeon).", "levels of the glass in our DFT code, once with HSE06 and twice with dielectric-dependent PBE0, 6 runs (105 atoms): 249 to 643 s each on 16 vCPUs (AMD EPYC, Intel Xeon).", "melt and quench of the insulator on the channel with PET-MAD, 10 runs (291 atoms): 781 to 3,903 s each on 16 vCPUs (AMD EPYC, Intel Xeon).", "r²SCAN relaxation of the stack in our DFT code, 10 runs (381 atoms): 329 to 921 s each on 16 vCPUs (AMD EPYC, Intel Xeon)."]}